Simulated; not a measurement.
{"formula": "Be5Te3Se2", "space_group": "I-4m2", "property": "point defect", "of": {"defect": "I on Te's site", "site": ["Te", "4f", 0, 0.5, 0.6437]}, "method": {"name": "HSE06 supercell at one k-point, with the atoms held where r²SCAN left them after a search in PBEsol, and corrected for its size", "program": "VASP 6.6.1, with our DFT code for the band gap and the permittivities, and pydefect 0.10.1 for the correction"}, "notes": ["Charges from +1 to −1 were calculated, in a supercell of 90 atoms whose images lie 11.6 Å apart. There, at one mean-value k-point, away from Γ, VASP relaxed twelve defect structures with PBEsol, and then, with r²SCAN, the best at each charge that the defect held. A relaxation stops, often at its first step in the second functional, once it is predicted to gain under 4 meV more in the first or 8 meV in the second, and that gain is counted. One that runs out of steps may have up to 50 meV left. The size correction (after Kumagai and Oba) uses a static permittivity of 8.0 to 8.2 by axis. Of two sites it is on the one that is lowest at a charge of +1, by 0.02 eV in PBEsol. Its other charges were started only there, and on another site its levels may differ.", "Only the nearest neighbours are listed, so longer bonds may be left out.", "The remaining notes are on the crystal's structure and ground state.", "The gap in r²SCAN is typically 20 to 30% too narrow, by our tests.", "With spin–orbit coupling a gap in r²SCAN is usually too narrow, so it needn't be nearer the real one than the gap without."], "caution": "Some of these results are doubtful; see the notes after them.", "structure": {"cell": {"a": 3.871, "c": 27.197}, "sites": [["Be", "2a", 0, 0, 0], ["Be", "4e", 0, 0, 0.1968], ["Be", "4e", 0, 0, 0.4098], ["Te", "2c", 0, 0.5, 0.25], ["Te", "4f", 0, 0.5, 0.6437], ["Se", "4f", 0, 0.5, 0.0451]], "relaxed_in": "r²SCAN", "starting_structure": "a calculated one, made by putting other elements into a structure from the Materials Project or the Crystallography Open Database and relaxing it with the learned potential PET-OMat"}, "values": {"host_band_gap_eV": 2.66, "stable_charges": [1, -1], "transition_levels": [{"charges": "+1/-1", "above_valence_band_eV": 2.26, "below_conduction_band_eV": 0.4}]}, "ground_state": {"method": "r²SCAN", "program": "our DFT code", "energy_above_hull_meV_per_atom": 34, "magnetic_order": "none"}, "notes_on_the_results": {"notes": ["VASP then ran HSE06 on three of the defect's structures and on the perfect cell, with the atoms held. Those are the states that were stable in r²SCAN or might become so, and the hybrid hasn't tested any other charge. The valence-band top is the perfect cell's highest level, moved by r²SCAN's step from its k-point to the true top, and the gap of 2.7 eV is HSE06's by our DFT code. These values leave out spin–orbit coupling, which narrows the ground state's gap by 0.27 eV.", "As the Fermi level rises through the gap, the defect's charge goes from +1 to −1. (+1/−1) lies 2.26 eV above the valence-band top and 0.40 eV below the conduction-band bottom. It takes more than one electron at once (negative U), and there the charge 0 lies 0.31 eV higher by a hydrogen-like estimate.", "Counting from the valence-band top, the study from r²SCAN's energies, in the same gap, has (+1/−1) at 2.27 eV.", "At a charge of +1, it has 4 Be at 2.56 Å, where Te had 4 Be at 2.42 Å. At a charge of −1, it has 3 Be at 2.47 to 2.53 Å, where Te had 4 Be at 2.42 Å (of which 1 Be is now 3.44 Å away), and 4 Be atoms have moved 0.8 to 1.0 Å off their sites.", "At a charge of −1 the extra electrons spread widely from each of the search's usual starting structures that settled in PBEsol, whose conduction band lies too low. So four distorted starting structures were relaxed again at a k-point where that band lies 0.13 eV higher. The lowest structure that kept those electrons localised was relaxed in r²SCAN at the usual k-point, and kept them there too.", "HSE06 often makes so wide a gap too narrow, by a few tenths of an eV or, in the widest, by over 2 eV, so levels may lie further from one edge or both than is given, and one just inside the true gap may be missed."], "on_the_method": {"known_error": "Twenty donors' levels were 0.13 eV from measured ones on average, but the eight deeper than 0.1 eV were 0.3 off and the worst 1.2."}}, "run_times": {"this_property": ["Our DFT code, r²SCAN single point (10 atoms, 49 k-points): 9 s on 4 vCPUs (AMD EPYC).", "Our DFT code, HSE06 single point with band energies (10 atoms, 49 k-points, bands at 3 k-points): 67 s on 16 vCPUs (AMD EPYC).", "Our DFT code, r²SCAN single point with band energies (10 atoms, 144 k-points, bands at 4 k-points): 11 s on 4 vCPUs (AMD EPYC).", "Our DFT code, r²SCAN DFPT Γ-point phonons, permittivity and Born charges with their ground state (10 atoms, 81 k-points, further k-points of its own for the field's response): 34 s on 16 vCPUs (AMD EPYC).", "pydefect, finite-size charge corrections, 14 runs: 2 to 3 s each on 4 vCPUs, summing to 34 s.", "Its runs, timed or not, include those on the perfect crystal, and the semilocal search for the defect's structures."]}}